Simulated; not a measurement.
{"formula": "C6H4Ag2N8", "space_group": "Pna2_1", "property": "point defect", "of": {"defect": "N vacancy", "site": ["N", "4a", 0.1491, 0.2803, 0.4725]}, "method": {"name": "HSE06 supercell at one k-point, with the atoms held where r²SCAN+rVV10 left them after a search in PBEsol, and corrected for its size", "program": "VASP 6.6.1, with our DFT code for the band gap and the permittivities, and pydefect 0.10.1 for the correction", "known_error": "Seven anion vacancies' levels were 0.5 eV from measured ones on average."}, "notes": ["The remaining notes are on the crystal's structure and ground state.", "r²SCAN makes azides too stable beside N₂. So an azide can seem stable though the real one would release energy by giving off N₂.", "The gap in r²SCAN+rVV10 is typically 20 to 30% too narrow, by our tests."], "caution": "Some of these results are doubtful; see the notes after them.", "structure": {"cell": {"a": 12.65, "b": 3.493, "c": 19.871}, "sites": [["Ag", "4a", 0.1447, 0.1579, 0], ["Ag", "4a", 0.15, 0.7929, 0.3896], ["C", "4a", 0.1386, 0.6438, 0.6753], ["C", "4a", 0.1427, 0.3927, 0.7907], ["C", "4a", 0.1543, 0.9729, 0.1542], ["C", "4a", 0.1883, 0.7113, 0.6145], ["C", "4a", 0.1969, 0.9052, 0.2173], ["C", "4a", 0.1964, 0.4846, 0.7281], ["N", "4a", 0.0079, 0.6694, 0.0359], ["N", "4a", 0.0194, 0.2742, 0.8595], ["N", "4a", 0.0374, 0.3787, 0.7966], ["N", "4a", 0.0693, 0.305, 0.5036], ["N", "4a", 0.1101, 0.2265, 0.8917], ["N", "4a", 0.1491, 0.2803, 0.4725], ["N", "4a", 0.1889, 0.2986, 0.8491], ["N", "4a", 0.2103, 0.1219, 0.1032], ["H", "4a", 0.0558, 0.7122, 0.6817], ["H", "4a", 0.0734, 0.8957, 0.1426], ["H", "4a", 0.1461, 0.8384, 0.573], ["H", "4a", 0.1472, 0.7795, 0.2559]], "relaxed_in": "r²SCAN+rVV10", "starting_structure": "a measured one from the Crystallography Open Database"}, "values": {"host_band_gap_eV": 2.84, "stable_charges": [1, 0], "further_charges_may_be_stable": true, "transition_levels": [{"charges": "+1/0", "above_valence_band_eV": null, "below_conduction_band_eV": null}]}, "ground_state": {"method": "r²SCAN+rVV10", "program": "our DFT code", "energy_above_hull_meV_per_atom": 359, "magnetic_order": "none"}, "notes_on_the_results": {"notes": ["Charges from +3 to −1 were calculated, in a supercell of 240 atoms whose images lie 10.5 Å apart. There, at one mean-value k-point, away from Γ, VASP relaxed nine defect structures with PBEsol, and then, with r²SCAN+rVV10, the best at each charge that the defect held. A relaxation stops, often at its first step in the second functional, once it is predicted to gain under 4 meV more in the first or 8 meV in the second, and that gain is counted. One that runs out of steps may have up to 50 meV left. The size correction (after Kumagai and Oba) uses a static permittivity taken as 4.9 to 6.0 by axis. In our DFT code's perturbation theory with r²SCAN a polar vibration is too near zero in frequency to fix the permittivity, and that vibration is taken as real and very soft. Of three sites it is on the one that is lowest at a charge of +1, by 3.70 and 4.62 eV in PBEsol. Its other charges were started only there, and on another site its levels may differ. Of the eight sites that N has, only three were calculated.", "VASP then ran HSE06 on two of the defect's structures and on the perfect cell, with the atoms held. Those are the states that were stable in r²SCAN or might become so, and the hybrid hasn't tested any other charge. The valence-band top is the perfect cell's highest level, moved by r²SCAN's step from its k-point to the true top, and the gap of 2.8 eV is HSE06's by our DFT code.", "As the Fermi level rises through the gap, the defect's charge goes from +1 to 0. (+1/0) isn't settled: at a charge of 0, the study in r²SCAN, with self-interaction taken out, traps its electron, and the hybrid binds it less than that study does, and by under 0.6 eV if at all, on a structure from that study. It isn't known whether the defect can turn negative.", "Counting from the valence-band top, the study from r²SCAN+rVV10's energies, in the same gap, has (+1/0) at 1.91 eV. That study's energy at a charge of 0 isn't plain r²SCAN's, whose self-interaction tends to spread a carrier. The trapped electron's energy is taken from its orbital, as calculated in the same structure without that carrier.", "At a charge of +1, its nearest N (at first 1.19 Å away) moves about 0.45 Å inwards.", "At a charge of +1, HSE06 leaves a force of 1.4 eV/Å, net of any in the perfect cell, on an atom, so that state might gain up to some tenths of an eV by relaxing. With self-interaction taken out, the study in r²SCAN traps an electron 0.93 eV from the conduction-band bottom, at a charge of 0. Methods can differ by half an eV or more on such a carrier, even on one structure.", "These further numbers aren't settled. A state at a charge of 0 isn't counted, since a carrier is bound less than in r²SCAN with its self-interaction taken out. If it is counted, then by HSE06's own states, at +1 and 0, (+1/0) lies 0.22 eV below the conduction-band bottom.", "No starting structure put a second electron into the first one's distortion, so a state with two may lie lower than any here, which would deepen its level or add one.", "HSE06 often makes so wide a gap too narrow, by a few tenths of an eV or, in the widest, by over 2 eV, so levels may lie further from one edge or both than is given, and one just inside the true gap may be missed.", "The remaining notes are on the crystal's structure and ground state.", "Its volume ends 5% smaller than in the measured structure from which it began."]}, "run_times": {"this_property": ["Our DFT code, r²SCAN single point, 2 runs (80 atoms): 19 s (12 k-points) and 85 s (54 k-points) on 16 vCPUs (Intel Xeon).", "Our DFT code, r²SCAN single point with band energies, 3 runs (80 atoms): from 30 s (12 k-points, bands at 8 k-points) to 48 s (24 k-points, bands at 4 k-points) on 16 vCPUs (Intel Xeon), summing to 2.0 min.", "Our DFT code, HSE06 single point with band energies (80 atoms, 10 k-points, bands at 2 k-points): 6.5 min on 32 vCPUs (Intel Xeon).", "Our DFT code, r²SCAN DFPT Γ-point phonons, permittivity and Born charges with their ground state (80 atoms, 20 k-points, further k-points of its own for the field's response): 26 min on 16 vCPUs (Intel Xeon).", "pydefect, finite-size charge corrections, 19 runs: 3 to 41 s each on 4 vCPUs, summing to 4.2 min.", "Its runs, timed or not, include those on the perfect crystal, and the semilocal search for the defect's structures."]}}